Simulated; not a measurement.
{"material": "amorphous SiO₂/largely crystalline HfO₂ with an oxide layer of 75% Lu and 25% Zr", "family": "dipole layers between amorphous silica and largely crystalline hafnia", "design": {"dopant": "Lu", "codopant": "Zr", "share": 25}, "added_cations_1e14_per_cm2": {"Lu": 5.44, "Zr": 1.81}, "method": "Learned potentials made this structure. NEP89 quenched the two films, and PET-MAD relaxed them, and then, with every mass set to 25 u, melted the middle of the stack at 5000 K, held it at 3200 K for 4.5 ps, cooled it to 1400 K in 9 ps and then to 100 K, and relaxed it. r²SCAN at 500 eV (PAW, Γ point, dipole correction) then relaxed it for up to 12 steps, towards 0.12 eV/Å. Atoms tagged 0 stayed where the potentials put them, and those tagged 2 moved as one body. The undoped stacks' and crystalline oxides' values were calculated beforehand in the DFT code, with the same PAW files. A threshold shift is the vacuum step of a blank, which is the same stack with a layer of HfO₂, less this stack's.", "check_against_measurements": "This method missed its check: for six elements, differences between mean shifts were 0.32 V off, where 0.25 was allowed and predicting no change gives 0.44. That supports a large change's direction, and not its size. The other quantities are unchecked. No measured shift was compared for Lu. No measured shift was compared for Zr.", "limits": "There is no silicon channel, gate metal or fixed charge, and the layer was put at the interface by hand. The potentials have no explicit long-range electrostatics. PET-MAD's energies favour large dipoles more than r²SCAN's do, so it probably exaggerates differences between layers. The slab's free faces can set its gap. The melt's height is fixed by an assumed volume for each oxide, which the added thickness mostly repeats.", "note": "This is one small glass. Its step scatters from glass to glass by 0.6 to 1.2 V, depending on the layer, so only the mean of many is a prediction. A state's shares are as the DFT code divides it among the atoms, and another division would give other shares.", "zero_of_the_shifts": "The blank only adds HfO₂ to HfO₂, which should shift nothing, yet its vacuum step lies 0.26 ± 0.05 V from that of the stack with no layer, for an unknown cause. So the zero of these shifts is unsure by about that much, and those from the blank were mostly more negative than the measured ones. This layer's mean shift is negative from the blank and positive from the stack with no layer, so the calculation doesn't show which way it moves a threshold.", "threshold_shift_of_all_cells_V": {"mean": -0.255, "standard_error": 0.071, "cells": 127, "mean_from_the_stack_with_no_layer": 0.009}, "r2SCAN": {"vacuum_step_hafnia_less_silica_eV": -0.935, "slab_gap_eV": 4.176, "highest_filled_state_shares": {"O": 0.96, "Si": 0.0, "Hf": 0.04, "Lu": 0.0, "Zr": 0.0}, "lowest_empty_state_shares": {"O": 0.49, "Si": 0.01, "Hf": 0.38, "Lu": 0.08, "Zr": 0.05}, "threshold_shift_V": -0.742, "largest_force_left_eV_per_angstrom": 0.117, "dopants": {"Lu": {"effective_coordination_number": 4.88, "oxygen_bond_angstrom": 2.174, "share_of_its_oxygens_on_Si": 0.67, "share_of_its_oxygens_on_Hf": 0.44}, "Zr": {"effective_coordination_number": 4.6, "oxygen_bond_angstrom": 2.044, "share_of_its_oxygens_on_Si": 0.1, "share_of_its_oxygens_on_Hf": 0.8}}, "Si_O_Si_bridges": 40, "oxygens_on_one_Si": 16, "O_O_bonds": 0}, "structure_from_the_learned_potentials": {"cell_angstrom": [10.5, 10.5, 29.0], "elements": "O O O O Si O O Si Si Si O O Si O O O O Si Si O O O O O Si Si O Si O O O O O Si Si Si O Si Si Si Si O O O O O O Si O O O O O O O O O O Si Si Si O O Si O O Si O O O Si O O O Hf O O Hf O O O Hf O O Hf O Hf Hf O O O O Hf Hf Hf O O O Hf Hf O O O O O O O Hf Hf Hf Hf O O Hf Hf O O O O Hf O O Hf Hf O Hf O Hf O O O Hf O O O O O O Hf O O O O O O Lu Lu O O Lu Zr Lu O O Lu O Zr O O O O O O Lu O", "tags": "010010111110011101101110100110101000000001110010011010100001000001101110212112121222212221121112211222222211111112221111121121121212121222221211111111111111111111111", "positions_angstrom": [[6.782, 2.084, 7.472], [9.322, 8.274, 10.672], [2.41, 1.189, 8.269], [6.141, 0.869, 5.232], [0.712, 5.852, 12.379], [6.708, 7.78, 6.5], [6.112, 6.59, 12.382], [1.015, 9.944, 14.078], [10.125, 5.015, 9.755], [9.562, 4.342, 14.424], [1.236, 1.279, 10.454], [4.824, 8.987, 5.353], [7.979, 6.825, 6.918], [3.635, 0.427, 10.647], [4.984, 5.919, 9.873], [0.743, 5.698, 10.771], [10.348, 5.186, 8.154], [2.384, 0.46, 9.692], [8.294, 7.322, 9.815], [9.706, 1.882, 7.874], [0.2, 9.613, 12.622], [9.635, 5.558, 15.498], [8.724, 5.77, 10.135], [5.014, 4.557, 7.669], [5.998, 1.053, 11.513], [10.426, 5.354, 6.538], [1.465, 5.712, 6.086], [10.391, 2.023, 10.867], [2.05, 9.388, 9.351], [2.702, 5.34, 8.364], [10.111, 3.466, 10.206], [10.083, 3.88, 5.982], [10.268, 1.991, 12.471], [9.359, 0.531, 8.708], [7.016, 2.098, 5.859], [4.957, 0.007, 5.96], [5.346, 5.989, 5.41], [6.513, 0.741, 8.329], [1.21, 9.049, 7.992], [5.143, 7.518, 6.02], [9.977, 2.309, 6.328], [6.78, 7.712, 10.179], [8.301, 9.036, 13.006], [0.061, 4.567, 13.151], [9.336, 6.486, 6.043], [7.905, 10.429, 8.347], [5.672, 10.202, 12.388], [2.366, 6.455, 7.237], [0.948, 1.643, 5.993], [5.213, 2.109, 15.078], [6.175, 1.018, 9.903], [7.331, 5.355, 7.108], [10.189, 7.052, 12.843], [8.602, 1.874, 5.519], [3.884, 3.658, 10.006], [1.222, 7.476, 7.782], [6.362, 3.542, 5.459], [3.753, 7.246, 6.883], [2.174, 0.802, 6.673], [5.484, 7.028, 10.951], [5.979, 4.816, 6.388], [10.334, 9.829, 8.268], [5.356, 10.391, 7.558], [4.13, 4.898, 8.985], [1.809, 9.721, 6.645], [4.229, 7.968, 11.23], [3.823, 3.4, 11.602], [3.577, 0.885, 5.852], [9.274, 0.966, 10.272], [2.351, 3.152, 12.1], [9.605, 8.439, 12.253], [8.545, 7.534, 8.238], [7.6, 5.592, 21.941], [3.966, 4.512, 18.165], [2.348, 6.711, 22.238], [0.824, 7.168, 17.819], [4.277, 7.668, 14.29], [9.35, 1.459, 22.239], [7.88, 0.752, 17.633], [7.598, 8.118, 21.749], [7.35, 7.095, 15.146], [4.098, 4.127, 23.338], [4.09, 2.87, 21.755], [5.848, 8.083, 23.701], [2.348, 1.462, 22.239], [9.354, 6.725, 20.147], [5.85, 6.709, 22.233], [4.097, 9.376, 23.336], [2.351, 5.277, 23.768], [2.887, 3.86, 14.966], [10.48, 0.402, 14.882], [0.595, 8.117, 21.752], [3.739, 8.431, 16.118], [9.239, 1.954, 16.519], [2.028, 0.451, 18.042], [5.851, 5.275, 23.762], [0.596, 2.868, 21.757], [7.506, 6.452, 17.877], [4.512, 8.601, 19.694], [5.849, 1.46, 22.238], [9.349, 2.832, 23.71], [2.346, 8.084, 23.707], [5.848, 0.024, 23.765], [2.349, 0.026, 23.766], [4.098, 0.345, 21.946], [7.598, 2.867, 21.754], [6.023, 1.398, 20.125], [3.744, 5.656, 14.179], [4.322, 2.035, 19.299], [0.536, 2.809, 19.621], [7.602, 7.533, 19.504], [2.754, 6.377, 16.099], [2.537, 9.897, 16.505], [0.598, 9.373, 23.337], [7.599, 9.372, 23.335], [9.349, 0.022, 23.766], [9.329, 1.615, 20.106], [3.922, 0.055, 19.011], [5.736, 6.988, 20.142], [7.806, 0.338, 19.564], [2.312, 6.995, 20.049], [7.599, 0.343, 21.948], [2.53, 5.903, 18.353], [4.212, 3.412, 16.458], [9.348, 8.081, 23.704], [0.378, 8.044, 19.617], [0.309, 1.703, 17.861], [7.6, 4.126, 23.334], [8.986, 9.152, 19.386], [9.347, 5.275, 23.764], [5.53, 2.222, 17.658], [0.599, 4.124, 23.341], [2.247, 1.845, 19.984], [5.847, 2.835, 23.706], [8.282, 3.549, 16.883], [0.599, 0.341, 21.946], [0.6, 5.59, 21.948], [2.347, 2.834, 23.711], [9.35, 6.709, 22.235], [4.09, 8.12, 21.752], [5.45, 4.85, 15.391], [4.098, 5.594, 21.947], [3.05, 2.115, 17.492], [1.291, 9.717, 19.348], [1.421, 8.53, 14.698], [1.527, 2.432, 13.826], [6.185, 3.281, 13.58], [10.265, 3.016, 15.059], [4.912, 2.219, 11.967], [0.706, 6.922, 15.762], [6.213, 0.841, 16.293], [6.399, 8.164, 13.721], [7.995, 4.205, 14.126], [6.369, 9.291, 19.302], [3.656, 9.638, 12.208], [5.431, 9.548, 15.87], [7.456, 5.488, 16.167], [1.17, 4.5, 18.892], [2.111, 6.11, 13.126], [2.3, 0.32, 13.605], [7.836, 1.198, 15.106], [7.265, 1.746, 12.3], [4.516, 4.494, 12.653], [8.828, 0.652, 13.296], [3.958, 7.716, 18.007]]}, "structure_after_r2SCAN": {"cell_angstrom": [10.5, 10.5, 29.0], "elements": "O O O O Si O O Si Si Si O O Si O O O O Si Si O O O O O Si Si O Si O O O O O Si Si Si O Si Si Si Si O O O O O O Si O O O O O O O O O O Si Si Si O O Si O O Si O O O Si O O O Hf O O Hf O O O Hf O O Hf O Hf Hf O O O O Hf Hf Hf O O O Hf Hf O O O O O O O Hf Hf Hf Hf O O Hf Hf O O O O Hf O O Hf Hf O Hf O Hf O O O Hf O O O O O O Hf O O O O O O Lu Lu O O Lu Zr Lu O O Lu O Zr O O O O O O Lu O", "tags": "010010111110011101101110100110101000000001110010011010100001000001101110212112121222212221121112211222222211111112221111121121121212121222221211111111111111111111111", "positions_angstrom": [[6.782, 2.084, 7.472], [9.352, 8.308, 10.618], [2.41, 1.189, 8.269], [6.141, 0.869, 5.232], [0.789, 5.998, 12.278], [6.708, 7.78, 6.5], [5.731, 6.714, 12.514], [0.988, 10.13, 14.023], [10.148, 5.045, 9.743], [9.576, 4.476, 14.267], [1.253, 1.267, 10.443], [4.824, 8.987, 5.353], [7.979, 6.825, 6.918], [3.648, 0.417, 10.65], [4.984, 5.894, 9.901], [0.774, 5.808, 10.681], [10.348, 5.186, 8.154], [2.407, 0.452, 9.688], [8.313, 7.316, 9.824], [9.706, 1.882, 7.874], [0.22, 9.715, 12.557], [9.633, 5.697, 15.336], [8.74, 5.77, 10.153], [5.014, 4.557, 7.669], [5.883, 1.053, 11.46], [10.426, 5.354, 6.538], [1.465, 5.712, 6.086], [10.435, 2.06, 10.827], [2.05, 9.388, 9.347], [2.702, 5.34, 8.364], [10.174, 3.501, 10.168], [10.083, 3.88, 5.982], [10.276, 2.102, 12.423], [9.359, 0.531, 8.708], [7.016, 2.098, 5.859], [4.957, 0.007, 5.96], [5.346, 5.989, 5.41], [6.513, 0.741, 8.329], [1.21, 9.049, 7.992], [5.143, 7.518, 6.02], [9.977, 2.309, 6.328], [6.821, 7.639, 10.328], [8.303, 9.149, 12.892], [0.182, 4.716, 13.079], [9.336, 6.486, 6.043], [7.905, 10.429, 8.347], [5.604, 10.208, 12.352], [2.366, 6.455, 7.237], [0.948, 1.643, 5.993], [5.144, 2.304, 14.888], [6.123, 1.024, 9.867], [7.331, 5.355, 7.108], [10.244, 7.171, 12.802], [8.602, 1.874, 5.519], [3.916, 3.592, 9.905], [1.222, 7.476, 7.782], [6.362, 3.542, 5.459], [3.753, 7.246, 6.883], [2.174, 0.802, 6.673], [5.393, 7.072, 10.937], [5.979, 4.816, 6.388], [10.334, 9.829, 8.268], [5.356, 10.391, 7.558], [4.13, 4.898, 8.985], [1.809, 9.721, 6.645], [4.168, 8.076, 10.964], [3.792, 3.408, 11.501], [3.577, 0.885, 5.852], [9.292, 1.0, 10.269], [2.286, 3.286, 11.931], [9.626, 8.544, 12.191], [8.545, 7.534, 8.238], [7.582, 5.888, 21.651], [4.014, 4.699, 18.028], [2.33, 7.007, 21.948], [0.892, 7.364, 17.488], [4.176, 8.05, 14.011], [9.332, 1.756, 21.949], [7.82, 0.968, 17.403], [7.58, 8.414, 21.459], [7.4, 7.272, 14.946], [4.08, 4.424, 23.048], [4.072, 3.167, 21.465], [5.831, 8.38, 23.411], [2.33, 1.758, 21.949], [9.337, 6.997, 19.858], [5.832, 7.006, 21.943], [4.08, 9.673, 23.046], [2.333, 5.573, 23.478], [2.927, 4.143, 14.71], [10.373, 0.474, 14.832], [0.578, 8.414, 21.462], [3.632, 8.712, 15.876], [9.201, 2.119, 16.342], [2.051, 0.747, 17.823], [5.834, 5.572, 23.472], [0.579, 3.164, 21.467], [7.475, 6.682, 17.654], [4.49, 8.94, 19.428], [5.832, 1.756, 21.948], [9.332, 3.129, 23.42], [2.328, 8.38, 23.417], [5.831, 0.32, 23.474], [2.332, 0.322, 23.476], [4.08, 0.641, 21.656], [7.58, 3.164, 21.464], [6.005, 1.707, 19.853], [3.974, 5.932, 13.867], [4.322, 2.427, 19.043], [0.522, 3.103, 19.34], [7.584, 7.824, 19.237], [2.922, 6.574, 15.865], [2.62, 10.31, 16.237], [0.581, 9.669, 23.047], [7.582, 9.668, 23.045], [9.332, 0.319, 23.476], [9.304, 1.894, 19.828], [3.935, 0.391, 18.741], [5.708, 7.301, 19.862], [7.785, 0.6, 19.336], [2.285, 7.231, 19.785], [7.582, 0.639, 21.658], [2.602, 6.156, 18.11], [4.208, 3.685, 16.215], [9.33, 8.377, 23.414], [0.383, 8.262, 19.289], [0.306, 1.948, 17.63], [7.583, 4.422, 23.044], [8.987, 9.42, 19.101], [9.33, 5.571, 23.474], [5.523, 2.495, 17.404], [0.582, 4.421, 23.051], [2.231, 2.134, 19.712], [5.83, 3.132, 23.416], [8.269, 3.74, 16.667], [0.582, 0.638, 21.656], [0.583, 5.886, 21.658], [2.33, 3.131, 23.421], [9.333, 7.005, 21.945], [4.072, 8.416, 21.462], [5.504, 5.069, 15.159], [4.08, 5.89, 21.657], [3.014, 2.434, 17.223], [1.337, 9.911, 19.048], [1.515, 8.73, 14.632], [1.577, 2.648, 13.737], [6.22, 3.371, 13.404], [10.27, 3.156, 14.916], [4.82, 2.213, 11.948], [0.844, 6.941, 15.428], [6.148, 1.04, 16.104], [6.37, 8.474, 13.713], [8.044, 4.349, 13.853], [6.348, 9.588, 19.025], [3.561, 9.561, 12.22], [5.443, 9.7, 15.626], [7.495, 5.676, 15.99], [1.218, 4.759, 18.595], [2.192, 6.345, 12.97], [2.24, 0.523, 13.516], [7.753, 1.434, 14.9], [7.181, 1.773, 12.175], [4.529, 4.529, 12.456], [8.798, 0.778, 13.162], [3.908, 8.033, 17.772]]}, "run_times": ["melt and quench of 2 cells with the learned potential PET-MAD, 64 runs (165 atoms): 2,137 to 4,841 s each on 4 vCPUs (AMD EPYC, Intel Xeon).", "r²SCAN relaxation, 127 runs (165 atoms): 140 to 736 s each on 16 vCPUs (AMD EPYC, Intel Xeon).", "HSE06 single point, 4 runs (165 atoms): 404 to 910 s each on 16 vCPUs (AMD EPYC, Intel Xeon)."]}